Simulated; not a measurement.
{"formula": "Nb3Sn", "space_group": "Pm-3n", "property": "the elastic constants, and the bulk, shear and Young's moduli", "method": {"name": "small strains, starting from the crystal as relaxed in LAK", "program": "VASP 6.6.1", "run_in": "LAK", "as_run": ["VASP strained the relaxed crystal, in LAK."], "in_general": "The cell is strained slightly along each independent direction, its atoms are relaxed, and the elastic constants are read from the stresses, in the ground state's own method and magnetic order. The moduli are Hill's means for a dense polycrystal at 0 K. They say how a perfect crystal gives at first, and nothing of when it yields or breaks. Our DFT code, VASP or ABINIT gives the forces and stresses, and our own scripts fit the constants to them. Outside our DFT code they also relax the atoms, and they correct VASP's stress for its cutoff."}, "notes": ["VASP strained the relaxed crystal, in LAK."], "caution": "Some of these results are doubtful; see the notes after them.", "values": {"bulk_modulus_in_GPa": null, "shear_modulus_in_GPa": null, "Young's_modulus_in_GPa": null}, "structure": {"cell": {"a": 5.384}, "sites": [["Nb", "6c", 0.25, 0, 0.5], ["Sn", "2a", 0, 0, 0]], "relaxed_in": "LAK", "starting_structure": "a measured one from the Crystallography Open Database"}, "notes_on_the_results": {"notes": ["Stiffness: no reliable result. A strained cell lies 2.9 meV per atom lower than it would if its stress were linear in the strain, so the stresses give no reliable elastic constants. That can happen where a strain lets an open shell's orbitals or spins settle into another state, or where the crystal is near an instability.", "A linear fit to the stresses all the same gives, in GPa, C₁₁ = 231, C₁₂ = 113, C₄₄ = 37.3 (atoms relaxed under strains of about 2%). Hill's mean of those gives a bulk modulus of 153 GPa and a shear modulus of 44.9 GPa. These numbers may be far off, and don't count as results."]}, "run_times": {"this_calculation": ["The learned potential PET-OMat, finite-difference Hessian to precondition DFT's relaxation, 3 runs (8 atoms): 1 to 10 s each on 4 vCPUs (AMD EPYC), summing to 21 s.", "VASP, LAK relaxation in a fixed cell for the elastic constants, 2 runs (8 atoms, 13×13×13 k-mesh, spin-polarised): 87 min (5 steps) and 5.1 h (6 steps) on 32 vCPUs.", "VASP, LAK relaxation in a fixed cell for the elastic constants (8 atoms, 13×13×13 k-mesh, spin-polarised, 1 step): 8.1 min on 16 vCPUs (AMD EPYC).", "Together these used 213 vCPU-hours."]}}